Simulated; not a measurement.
{"formula": "Cu2V7S12", "space_group": "P-1", "property": "orbital make-up of the electronic states", "method": {"name": "r²SCAN, with Löwdin's projections of the states", "program": "our DFT code", "known_error": "In our tests on 61 crystals, our DFT code and VASP agreed within 0.05 eV on a centre and 1 point on a share nine times in ten, but another choice of orbitals often changes a share by 10 to 60% of itself, and typically moves a centre by 0.1 eV, or by 0.3 for an early metal's d and 0.7 for a metal's p."}, "notes": ["Our DFT code projects the states on free atoms' orbitals, made orthogonal by Löwdin's method, and our own script averages over energy, so counts and shares are approximate.", "A shell's centre is the mean energy of the middle 80% of its filled states, over all its element's atoms, and its marks are the means around their 10% and 90% points. Its count includes its share of the bonds, so a formally empty shell has one too.", "Energies are from the Fermi level, and states are counted down to −12 eV, or −17 for V 3d and S 3p. A shell may have gaps between its marks, so its centre is a mean and needn't be a level. Weight in a distant band can pull a mark far out, and the centre too.", "Densities of states are of both spins, and are converged to about 5%, except beside narrow peaks and in dips. Those at the Fermi level are averaged over about 0.1 eV, so beside a steep edge they take in its tail.", "The rest of the states lies in shells that aren't named, such as most elements' outer s, or in no orbital, as between the atoms. Most metals' empty p shells aren't projected on, so their neighbours' counts and shares take in part of that weight.", "The remaining notes are on the crystal's structure and ground state.", "Without a U, r²SCAN can turn an insulating sulfide or selenide with moments into a metal, as r²SCAN did GaV₄S₈ in our tests, though most such metals had no gap in HSE06 either.", "r²SCAN can give a metal moments that are too large, or that the real one lacks, and can choose the wrong order.", "r²SCAN's large moments on V made several metals' volumes over 5% too large in our tests."], "values": {"filled_shells": {"Cu 3d": {"electrons_per_atom": 9.6, "centre_eV": -2.39, "lower_mark_eV": -4.1, "upper_mark_eV": -1.0}, "V 3d": {"electrons_per_atom": 3.7, "centre_eV": -2.28, "lower_mark_eV": -6.1, "upper_mark_eV": -0.4}, "S 3p": {"electrons_per_atom": 4.7, "centre_eV": -3.85, "lower_mark_eV": -5.8, "upper_mark_eV": -1.6}}, "states_at_the_fermi_level_per_eV_per_atom": 0.2, "mean_states_per_eV_per_atom_in_ranges_from_the_fermi_level": {"−1.5 to 0 eV": 0.65, "−0.3 to 0 eV": 0.44, "0 to 0.3 eV": 0.15, "0 to 1.5 eV": 0.45}, "shares_at_the_fermi_level_percent": {"V 3d": 57, "S 3p": 29, "Cu 3d": 11, "the rest": 3}, "states_at_the_fermi_level_per_eV_per_atom_of_its_element": {"Cu 3d": 0.23, "V 3d": 0.34, "S 3p": 0.1}}, "structure": {"cell": {"a": 6.838, "b": 6.654, "c": 8.219, "alpha": 105, "beta": 88.14, "gamma": 105.5}, "sites": [["Cu", "2i", 0.3317, 0.3374, 0.3425], ["V", "1a", 0, 0, 0], ["V", "2i", 0.0671, 0.3592, 0.8339], ["V", "2i", 0.2735, 0.9794, 0.4956], ["V", "2i", 0.3982, 0.6886, 0.1775], ["S", "2i", 0.013, 0.0346, 0.3084], ["S", "2i", 0.1509, 0.604, 0.369], ["S", "2i", 0.1855, 0.7321, 0.9715], ["S", "2i", 0.3134, 0.296, 0.0171], ["S", "2i", 0.3474, 0.3684, 0.6451], ["S", "2i", 0.4831, 0.9334, 0.698]], "relaxed_in": "r²SCAN", "starting_structure": "a calculated one from the Alexandria database"}, "ground_state": {"method": "r²SCAN", "program": "our DFT code", "energy_above_hull_meV_per_atom": 45, "magnetic_order": "ferromagnetic"}, "notes_on_the_results": {"notes": ["Within 1.5 eV of the Fermi level the density of states, per eV and atom and averaged over about 0.1 eV, is highest (0.93) at −0.80 eV. It stays above half of that from −1.48 to −0.18 eV. Within 1.5 eV of the Fermi level it is lowest (0.12) at +0.25 eV."]}, "run_times": {"this_property": ["Our DFT code, r²SCAN single point with density of states (21 atoms, 180 k-points, 990-point k-mesh for the density of states, spin-polarised): 4.0 min on 16 vCPUs (AMD EPYC)."]}}